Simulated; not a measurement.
{"formula": "Ta2Co2AlSb", "space_group": "I-42d", "property": "relaxed structure and formation energy", "method": {"name": "r²SCAN", "program": "dft", "known_error": "On alloys and other crystals with few anions or none in our tests, it missed measured formation enthalpies by 0.05 eV per atom and volumes by 1.5% on average. Its competing phases and elements may have used one too. Put on one zero, their energies agreed within 0.13 meV per atom in nine of ten, but about one magnetic run in fifty ended in another state."}, "notes": ["A learned potential took the relaxation's first steps, and DFT finished it. No distortion of lower symmetry was looked for, except any that an order of spins or orbitals brings, so the crystal may be unstable against one.", "The values with spin–orbit coupling rest on a further run, with no atom moved. All the others leave it out.", "The hull is built from a list of measured and predicted phases of these elements, in the same method. Most of those were relaxed by a learned potential and then loosely by DFT, which in a few left the potential's cell as it was.", "In our tests the cohesive energies of 22 transition metals missed by 0.4 eV per atom on average, and a compound carries its elements' errors in proportion.", "Our list of phases has no other structure of this formula, so none was compared.", "r²SCAN puts the magnetic metals Cr, Fe and Co too low in energy beside many of their compounds, so one that has been made can seem unstable, most of all where that element is among its competing phases. In our tests, the formation energies of CoSb, Co₂P, Zr₂Co, HfCo₂, FeGe, FeSi and Cr₃Si lay about 0.1 to 0.2 eV per atom above measured ones, but those of Pt's alloys with Cr or Fe (CrPt₃, FePt, FePt₃ and Fe₃Pt) lay about as far below.", "In an intermetallic compound, boride, carbide or silicide of a transition metal, the gap in r²SCAN can be too wide as well as too narrow."], "structure": {"cell": {"a": 5.818, "c": 11.63}, "sites": [["Ta", "8c", 0, 0, 0.2434], ["Co", "8d", 0.2466, 0.25, 0.125], ["Al", "4a", 0, 0, 0], ["Sb", "4b", 0, 0, 0.5]], "relaxed_in": "r²SCAN", "before_relaxation": {"source": "a calculated one from the Open Quantum Materials Database", "space_group": "I-42d", "cell": {"a": 5.852, "c": 11.686}, "sites": [["Ta", "8c", 0, 0, 0.2432], ["Co", "8d", 0.2466, 0.25, 0.125], ["Al", "4a", 0, 0, 0], ["Sb", "4b", 0, 0, 0.5]]}}, "values": {"formation_energy_eV_per_atom": -0.349, "energy_above_hull_meV_per_atom": 51, "cohesive_energy_eV_per_atom": 5.6, "band_gap_eV": 1.11, "gap_is_direct": true, "least_direct_gap_eV": 1.11, "density_g_per_cm3": 10.61, "volume_Å3_per_atom": 16.4, "magnetic_order": "none", "formation_energy_with_spin_orbit_eV_per_atom": -0.346, "band_gap_with_spin_orbit_eV": 1.05, "least_direct_gap_with_spin_orbit_eV": 1.05, "dimensions_of_bonding": 3, "is_polar": false, "nearest_neighbours_Å": {"Ta–Co": 2.46, "Co–Al": 2.51, "Co–Sb": 2.53}, "neighbours": {"Ta": "4 Co (2 at 2.46 and 2 at 2.58 Å), 3 Al (1 at 2.83 and 2 at 2.91 Å) and 3 Sb (2 at 2.91 and 1 at 2.98 Å)", "Co": "4 Ta (2 at 2.46 and 2 at 2.58 Å), 2 Al at 2.51 Å and 2 Sb at 2.53 Å", "Al": "4 Co at 2.51 Å and 6 Ta (2 at 2.83 and 4 at 2.91 Å)", "Sb": "4 Co at 2.53 Å and 6 Ta (4 at 2.91 and 2 at 2.98 Å)"}, "lowest_mixture_of_other_formulas": [{"formula": "Co2TaAl", "space_group": "Fm-3m", "share_of_atoms": 0.667, "formation_energy_eV_per_atom": -0.5, "structure_is_from": "the Materials Project"}, {"formula": "Ta5Sb4", "space_group": "I4/m", "share_of_atoms": 0.25, "formation_energy_eV_per_atom": -0.208, "structure_is_from": "the Materials Project"}, {"formula": "TaSb2", "space_group": "C2/m", "share_of_atoms": 0.083, "formation_energy_eV_per_atom": -0.18, "structure_is_from": "the Materials Project"}], "energy_above_that_mixture_meV_per_atom": 51}, "notes_on_the_results": {"notes": ["The formation energy is relative to bcc Ta, ferromagnetic fcc Co (lower in r²SCAN than its usual form), fcc Al and rhombohedral Sb.", "No moments survive from a start with parallel spins.", "The band gap is direct, at Γ."]}, "run_times": {"relaxation_and_ground_state": ["The learned potential PET-OMat, first guess at the structure, which DFT may not use (12 atoms): 11 s on 4 vCPUs (AMD EPYC).", "r²SCAN single point, 3 runs (12 atoms): from 8 s (32 k-points) to 22 s (75 k-points, spin-polarised) on 4 vCPUs (AMD EPYC), summing to 49 s.", "r²SCAN relaxation (12 atoms, 75 k-points, 5 steps): 18 s on 4 vCPUs (AMD EPYC).", "r²SCAN single point with band energies, 3 runs (12 atoms, 75 k-points): from 13 s (bands at 13 k-points) to 24 s (bands at 49 k-points) on 4 vCPUs (AMD EPYC), summing to 51 s.", "r²SCAN+SOC single point with band energies (12 atoms, 32 k-points, bands at 7 k-points): 33 s on 4 vCPUs (AMD EPYC).", "Together these used 11 vCPU-minutes."]}}